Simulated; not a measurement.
{"formula": "PrCoSi", "space_group": "P4/nmm", "property": "orbital make-up of the electronic states", "method": {"name": "r²SCAN, with Löwdin's projections of the states", "program": "our DFT code", "known_error": "In our tests on 61 crystals, our DFT code and VASP agreed within 0.05 eV on a centre and 1 point on a share nine times in ten, but another choice of orbitals often changes a share by 10 to 60% of itself, and typically moves a centre by 0.1 eV, or by 0.3 for an early metal's d and 0.7 for a metal's p."}, "notes": ["Our DFT code projects the states on free atoms' orbitals, made orthogonal by Löwdin's method, and our own script averages over energy, so counts and shares are approximate.", "A shell's centre is the mean energy of the middle 80% of its filled states, over all its element's atoms, and its marks are the means around their 10% and 90% points. Its count includes its share of the bonds, so a formally empty shell has one too.", "Energies are from the Fermi level, and states are counted down to −12 eV, or −17 for Pr 5d and Si 3p. A shell may have gaps between its marks, so its centre is a mean and needn't be a level. Weight in a distant band can pull a mark far out, and the centre too.", "Densities of states are of both spins, and are converged to about 5%, except beside narrow peaks and in dips. Those at the Fermi level are averaged over about 0.1 eV, so beside a steep edge they take in its tail.", "The rest of the states lies in shells that aren't named, such as most elements' outer s, or in no orbital, as between the atoms. Most metals' empty p shells aren't projected on, so their neighbours' counts and shares take in part of that weight.", "The d shell of Pr is wide enough to take in part of the neighbours' states, so its weight in the filled states and at the Fermi level can be too high.", "The remaining notes are on the crystal's structure and ground state.", "Pr is calculated as trivalent, with its 4f electrons held in the core, so their moment and levels are left out. Its PAW file is pslibrary's, regenerated with an added f projector that was set by agreement with VASP.", "r²SCAN can give a metal moments that are too large, or that the real one lacks, and can choose the wrong order."], "caution": "The crystal's structure or ground state is in some doubt; see the notes after the results.", "values": {"filled_shells": {"Pr 5d": {"electrons_per_atom": 2.4, "centre_eV": -2.02, "lower_mark_eV": -6.3, "upper_mark_eV": -0.4}, "Co 3d": {"electrons_per_atom": 7.9, "centre_eV": -2.09, "lower_mark_eV": -3.7, "upper_mark_eV": -0.8}, "Si 3p": {"electrons_per_atom": 3.0, "centre_eV": -3.03, "lower_mark_eV": -4.7, "upper_mark_eV": -1.0}}, "states_at_the_fermi_level_per_eV_per_atom": 0.31, "mean_states_per_eV_per_atom_in_ranges_from_the_fermi_level": {"−1.5 to 0 eV": 0.99, "−0.3 to 0 eV": 0.46, "0 to 0.3 eV": 0.29, "0 to 1.5 eV": 0.73}, "shares_at_the_fermi_level_percent": {"Pr 5d": 41, "Co 3d": 30, "Si 3p": 20, "the rest": 8}, "states_at_the_fermi_level_per_eV_per_atom_of_its_element": {"Pr 5d": 0.39, "Co 3d": 0.28, "Si 3p": 0.19}}, "structure": {"origin_choice": 2, "cell": {"a": 4.035, "c": 7.185}, "sites": [["Pr", "2c", 0.25, 0.25, 0.3088], ["Co", "2a", 0.75, 0.25, 0], ["Si", "2c", 0.25, 0.25, 0.838]], "relaxed_in": "r²SCAN", "starting_structure": "a calculated one from the Materials Project"}, "ground_state": {"method": "r²SCAN", "program": "our DFT code", "energy_above_hull_meV_per_atom": 0, "magnetic_order_without_4f_moments": "antiferromagnetic"}, "notes_on_the_results": {"notes": ["Within 1.5 eV of the Fermi level the density of states, per eV and atom and averaged over about 0.1 eV, is highest (1.82) at −1.35 eV. It stays above half of that from −1.98 to −1.07 eV, which reaches beyond those 1.5 eV. Within 1.5 eV of the Fermi level it is lowest (0.25) at +0.10 eV.", "The remaining notes are on the crystal's structure and ground state.", "Learned potentials relaxed some other structures of this formula and put them higher, and DFT didn't calculate them, so one may still be lower.", "In its magnetic order, a distortion strains the crystal by up to 0.9%, which is averaged out in the structure that is given."]}, "run_times": {"this_property": ["Our DFT code, r²SCAN single point with density of states (12 atoms, 210 k-points, 1,296-point k-mesh for the density of states, spin-polarised): 80 s on 16 vCPUs (AMD EPYC)."]}}